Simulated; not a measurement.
{"material": "amorphous Hf₅₂Si₃₂La₁₆ oxynitride with 20% N", "nominal_atomic_percent": {"Hf": 18.94, "La": 5.83, "N": 12.72, "O": 50.86, "Si": 11.66}, "how_its_cells_were_made": "The learned potential PET-MAD-S 1.6 cooled 6 melts of about 97 atoms (starting temperature 4100 to 4500 K) at 91 to 99 K/ps, with its pressure corrected to DFT's, to 45% of their starting temperature, and then to 300 K in a few ps. VASP, in r²SCAN+rVV10 without spin, then relaxed each glass's atoms and volume at 0 K. Springs kept the hot anions from pairing. So fast a quench leaves more disorder than a real glass has, and the composition may really crystallise or unmix.", "cell": "Number 4 of 6. One cell's values scatter about the glass's.", "atoms_in_the_cell": {"Hf": 18, "La": 6, "N": 12, "O": 49, "Si": 11}, "structure": {"method": "A learned potential's quench, last relaxed in r²SCAN+rVV10 by our DFT code.", "cubic_cell_side_angstrom": 10.952, "positions_angstrom": {"Hf": [[1.79, 1.67, 1.05], [9.9, 0.71, 6.64], [3.61, 7.57, 9.35], [1.62, 4.72, 0.26], [4.65, 4.73, 10.91], [6.59, 6.01, 8.27], [10.43, 3.14, 3.14], [10.72, 2.87, 8.86], [9.34, 8.82, 8.71], [8.92, 4.45, 6.14], [5.46, 3.16, 5.49], [3.82, 0.61, 4.17], [6.05, 9.48, 8.73], [9.7, 5.79, 9.79], [7.46, 4.13, 2.58], [7.49, 7.02, 0.71], [2.61, 2.5, 6.67], [1.07, 6.03, 7.27]], "La": [[4.48, 7.76, 5.82], [6.95, 1.93, 8.26], [9.4, 0.7, 0.64], [5.15, 1.32, 0.85], [1.7, 9.66, 6.58], [4.08, 8.14, 1.58]], "N": [[10.82, 5.27, 5.77], [4.55, 2.97, 7.49], [3.13, 3.35, 0.22], [6.15, 3.49, 0.93], [8.4, 5.03, 0.43], [7.98, 7.1, 9.56], [6.58, 8.46, 2.17], [7.86, 6.04, 6.62], [4.42, 5.56, 9.02], [2.42, 4.52, 7.17], [0.36, 1.27, 2.69], [5.58, 1.12, 5.14]], "O": [[7.96, 0.51, 6.35], [7.83, 10.11, 9.31], [5.28, 0.44, 9.2], [2.16, 8.61, 10.42], [9.44, 7.49, 4.83], [8.9, 2.64, 2.06], [0.84, 8.42, 1.65], [2.59, 7.42, 7.61], [5.01, 10.49, 2.67], [10.57, 7.1, 8.44], [3.55, 2.68, 4.9], [3.16, 0.61, 10.53], [5.97, 3.88, 3.74], [1.1, 7.47, 5.55], [0.67, 4.77, 9.37], [5.47, 7.66, 8.01], [7.34, 6.11, 2.79], [5.58, 6.35, 0.76], [7.35, 3.2, 6.39], [3.03, 6.19, 0.27], [0.23, 2.29, 10.67], [0.6, 2.12, 7.26], [9.34, 4.33, 8.34], [7.28, 0.12, 1.58], [0.13, 6.42, 3.16], [9.32, 1.55, 8.37], [4.81, 7.04, 3.56], [6.83, 7.71, 4.91], [3.46, 9.69, 4.94], [10.6, 10.11, 7.71], [0.06, 6.2, 0.49], [7.23, 10.2, 4.17], [9.21, 7.69, 1.57], [2.77, 0.79, 7.83], [0.93, 10.81, 0.59], [5.94, 9.88, 6.66], [6.65, 4.25, 9.39], [8.03, 2.3, 10.4], [5.1, 8.66, 10.42], [5.09, 5.35, 6.51], [10.39, 9.16, 10.42], [8.9, 4.22, 4.1], [10.77, 10.47, 5.07], [10.38, 2.01, 4.96], [3.29, 1.33, 2.34], [8.32, 8.65, 6.95], [0.92, 3.78, 1.89], [1.89, 0.88, 5.08], [3.72, 9.58, 8.47]], "Si": [[10.85, 6.65, 4.78], [6.42, 7.28, 3.38], [0.88, 9.25, 0.21], [8.19, 7.5, 5.85], [3.62, 0.17, 9.05], [6.62, 10.07, 2.66], [10.71, 7.19, 1.77], [6.66, 10.87, 5.56], [4.07, 4.61, 7.64], [0.43, 0.81, 4.28], [7.43, 3.76, 10.79]]}}, "density": {"method": "The volume that VASP's r²SCAN+rVV10 gave after the learned potential's quench.", "known_error": "It was 4% from the measured density (root mean square) in 45 oxide glasses and dense films.", "g_per_cm3": 6.71}, "thermal_conductivity": {"method": "Calculated by the harmonic theory of Allen and Feldman, in r²SCAN+rVV10 without spin, by our plane-wave PAW DFT code. That relaxed the cell's atoms again at its volume, to 0.003 eV/Å, and found its force constants by perturbation theory, at 500 eV and Γ. They were interpolated to 4×4×4 wavevectors, with the long-ranged forces of the Born charges. A mode's diffusivity sums its couplings to the others by the heat flux, and we gave that sum's delta function a Gaussian's standard deviation of 1.2 meV, which is four spacings of the lower half of the modes. The modes have Bose–Einstein statistics, and the structure is frozen at every temperature. Anharmonicity, the long free paths of sound waves, any electrons' heat and a film's interfaces are left out.", "known_error": "It usually reads low, and it failed its check on films. For about 55 bulk oxide glasses at room temperature, it gave a median 0.8 of the measured value, and 0.65 to 1.1 for eight in ten. About a quarter of those were measured as diffusivities, which we multiplied by our own heat capacities. For 19 oxide and nitride films the median was 0.8 too, but that range was 0.5 to 1.6, and it predicted the changes between one laboratory's films no better than assuming none. In–Zn and In–Ga–Zn oxides read 0.45 to 0.75, and no oxide of Hf or Zr could be checked. Other temperatures are nearly unchecked, and the cold values can be much lower still, as Si₃N₄'s was at 100 K.", "at_300_k_w_per_m_k": 0.66, "along_x_y_and_z_at_300_k_w_per_m_k": [0.701, 0.631, 0.648], "by_temperature_w_per_m_k": {"100 K": 0.352, "150 K": 0.468, "200 K": 0.552, "250 K": 0.614, "300 K": 0.66, "400 K": 0.719, "500 K": 0.754, "600 K": 0.776}}, "dielectric_response": {"method": "Perturbation theory in r²SCAN+rVV10 by our DFT code, on a shifted 2×2×2 mesh, with the ions' part from the harmonic modes at Γ. One soft mode can dominate that part in a cell.", "known_error": "These weren't themselves checked against measurements. In 356 oxide cells both constants were a median 2% above those of a method in VASP, whose static constant erred by about 25% against measured oxides. That one was 1.6 to 1.8 times too high for five of nine films with much La or Zr, and only 0.4 to 0.6 of the four highest measured constants, those of Nb₂O₅, SrTa₂O₆, LaLuO₃ and a bismuth borate.", "electronic_dielectric_constant": 4.01, "static_dielectric_constant": 15.7, "mean_born_charges_e": {"Hf": 4.65, "La": 4.21, "N": -2.72, "O": -2.31, "Si": 3.35}}, "run_times": ["r²SCAN+rVV10 relaxation, perturbation theory with a field and Allen–Feldman sums in our DFT code (96 atoms): 684 s on 16 vCPUs (AMD EPYC)."]}